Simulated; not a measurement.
{"formula": "HgCdCl4", "space_group": "C2/m", "property": "Bader charges", "method": {"name": "r²SCAN+rVV10, with Bader's analysis of the density", "program": "our DFT code", "known_error": "In our tests on over 100 crystals, our DFT code's and VASP's mean charges of an element differed by 0.01 e in the median, and by about 0.3 e at most, in perchlorates, where our DFT code's match a calculation with all the electrons."}, "notes": ["Sites are numbered by element in the order of the structure's list, and are given only where an element's atoms differ by 0.05 e or more.", "A Bader charge is not an oxidation state: in a salt it's usually smaller, and in an alloy it also counts how the atoms share the space.", "Our own script averages the atoms' charges, and gives any maximum of the density on a bond between two like atoms of a non-metal or metalloid to those atoms.", "The values leave out spin–orbit coupling.", "The remaining notes are on the crystal's structure and ground state.", "The gap of a halide in r²SCAN+rVV10 is typically 25 to 35% too narrow, by our tests."], "values": {"mean_charges_e": {"Hg": 0.95, "Cd": 1.21, "Cl": -0.54}, "charges_of_unlike_sites_e": {"Cl1": -0.57, "Cl2": -0.52}, "mean_basin_volumes_Å3": {"Hg": 19.6, "Cd": 15.8, "Cl": 28.6}}, "structure": {"cell": {"a": 13.402, "b": 3.858, "c": 6.7, "beta": 119.94}, "sites": [["Hg", "2a", 0, 0, 0], ["Cd", "2d", 0, 0.5, 0.5], ["Cl", "4i", 0.1246, 0, 0.4635], ["Cl", "4i", 0.3746, 0, 0.0464]], "relaxed_in": "r²SCAN+rVV10", "starting_structure": "a calculated one from the Alexandria database"}, "ground_state": {"method": "r²SCAN+rVV10", "program": "our DFT code", "energy_above_hull_meV_per_atom": 16, "magnetic_order": "none"}, "notes_on_the_results": {"notes": ["The remaining notes are on the crystal's structure and ground state.", "The crystal's relaxation began in space group P2_1/c with 12 atoms in the primitive cell, and ended within 0.03 Å of the higher symmetry of space group C2/m."]}, "run_times": {"this_property": ["Our DFT code, r²SCAN+rVV10 single point with Bader charges (6 atoms, 240 k-points): 21 s on 4 vCPUs (Intel Xeon)."]}}